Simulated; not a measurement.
{"formula": "Rh9Ir2Pt", "space_group": "P4/mmm", "property": "plasma frequency and Fermi velocity", "method": {"name": "r²SCAN", "program": "The DFT code and BoltzTraP2 26.3.1", "known_error": "In our tests on 28 metals, its plasma frequencies missed the measured ones by 13% in the median and were mostly too high, most of all in the magnets Fe and FeSn, at 1.7 and 2.6 times the measured."}, "notes": ["BoltzTraP2 interpolated the bands from 5325 irreducible k-points. The sums over the Fermi surface are at 300 K, without spin–orbit coupling. The plasma frequency is Drude's, unscreened. All electrons are taken to have one mean free path λ, which isn't calculated. Correlations that make electrons heavier are left out."], "values": {"plasma_frequency_eV": 7.71, "rms_fermi_velocity_1e5_m_per_s": 5.17, "resistivity_times_mean_free_path_1e-16_ohm_m2": 4.57, "lowest_plasma_frequency_eV": 6.98, "highest_plasma_frequency_eV": 8.05, "resistivity_times_mean_free_path_along_best_axis_1e-16_ohm_m2": 4.23, "resistivity_times_mean_free_path_along_worst_axis_1e-16_ohm_m2": 5.46}, "structure": {"cell": {"a": 3.817, "c": 11.463}, "sites": [["Rh", "1a", 0, 0, 0], ["Rh", "2e", 0, 0.5, 0.5], ["Rh", "2g", 0, 0, 0.3352], ["Rh", "4i", 0, 0.5, 0.1701], ["Ir", "2h", 0.5, 0.5, 0.3318], ["Pt", "1c", 0.5, 0.5, 0]], "relaxed_in": "r²SCAN", "starting_structure": "a calculated one from the Alexandria database"}, "ground_state": {"method": "r²SCAN", "program": "dft", "energy_above_hull_meV_per_atom": 4, "magnetic_order": "none"}, "notes_on_the_results": {"notes": ["The plasma frequency is 8.05 eV in the ab plane and 6.98 along c, with a root mean square of 7.71. On their own k-mesh, these sums have 1.19 states per eV and atom at the Fermi level.", "The resistivity times λ is 4.23 × 10⁻¹⁶ Ω m² in the ab plane and 5.46 along c, with a harmonic mean of 4.57."]}, "run_times": {"this_property": ["r²SCAN single point with band energies (12 atoms, 256 k-points, bands at 56 k-points): 34 s on 4 vCPUs (AMD EPYC).", "r²SCAN single point with band energies, 20 runs (12 atoms, 256 k-points): from 10 s (bands at 126 k-points) to 43 s (bands at 320 k-points) on 16 vCPUs, summing to 6.8 min.", "BoltzTraP2, band interpolation and Boltzmann transport, 5 runs (12 atoms): from 7 s (18 bands, 56 irreducible k-points) to 40 s (19 bands, 1,944 irreducible k-points) on 4 vCPUs (AMD EPYC), summing to 78 s.", "BoltzTraP2, band interpolation and Boltzmann transport (12 atoms, 19 bands, 5,325 irreducible k-points): 2.4 min on 32 vCPUs (Intel Xeon).", "Together these used 3.2 vCPU-hours."]}}